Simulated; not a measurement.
{"reaction": "Fe(CO)4(NH3) → Fe(CO)4 + NH3", "what": "Loss of NH3 from amminetetracarbonyliron as a neutral molecule, in the gas", "ligands": {"CO": "carbonyl", "NH3": "ammine"}, "about": "Each species is calculated as one uncharged molecule in vacuum, in its lowest form found, whatever its form in a real solid, liquid or vapour. Molecules are chosen to fill series, and some have never been made.", "series": ["Loss of L from Fe(CO)4L as a neutral molecule, in the gas"], "method": {"program": "The DFT code, in Gaussian basis sets, with all electrons and scalar relativity (X2C).", "structures": "Shapes, conformers and spins were searched with the learned potential OrbMol-v2. The lowest few of each spin were then relaxed in PBE0-D3(BJ), which also gave the harmonic vibrations. That used x2c-TZVPPall on C and H, and the energies' basis on other atoms.", "energies": "Single points on those structures, each with a search for lower electronic states, in x2c-TZVPPall (quadruple zeta from K on) with added diffuse functions, and with no counterpoise correction. Open shells are unrestricted, and so is a singlet where that lowers it. Each species has the spin that is lowest in ωB97M-V, which is the main method. ωB97M(2) is a double hybrid. Its second-order term can fail badly for a partly filled d shell, above all in the first row.", "CCSD(T)": "On restricted Hartree–Fock orbitals, in x2c-TZVPPall, plus MP2's change on going to x2c-QZVPPall with added diffuse functions. Hf to Hg instead have cc-pwCVTZ-PP and cc-pwCVQZ-PP, with core potentials. The valence is correlated, with any shells just under it, and the rest is frozen. It isn't extrapolated to a complete basis.", "thermal_terms": "An ideal gas at 1 bar, of rigid rotors with PBE0-D3(BJ)'s unscaled harmonic vibrations. The entropy of modes under about 100 cm⁻¹ is damped by Grimme's formula. Only one conformer counts, so entropies and free energies of floppy molecules are rough. All the methods share these terms, and the spin–orbit shift.", "charges_and_bond_orders": "Intrinsic charges and spin populations come from the DFT code's own form of intrinsic atomic orbitals, and bond orders are Wiberg–Mayer indices in similar orbitals.", "spin_orbit_coupling": "Only degenerate radicals' first-order lowering is counted, from their PBE0 orbitals, or for a free atom from the DFT code's built-in PBE atom."}, "check_against_measurements": "On 25 measured binding enthalpies of neutral ligands (mostly CO on transition metals, and amines and ethers on group 13), ωB97M-V is off by a mean of 13 kJ/mol (12%), and misses the marks that were set beforehand. Its changes between like molecules are 52% off, and 23 of the 27 clear ones have the right sign. The other methods' mean errors are PBE0-D3(BJ) 14% (a miss), r²SCAN-D4 17% (a miss), ωB97M(2) 27% (a miss), CCSD(T) 9.9% on 18. CCSD(T)'s leaves out 2 cases with a free Cu atom or opposed spins, withheld by a rule made after this check showed that such values can be far off.", "check_of_the_search": "Of 139 random reactions that were searched again, with 2.5 times the effort and other random starts, 0 of 263 species and 2 of 32 saddles came out over 4 kJ/mol lower. The largest fall in a barrier was 41 kJ/mol (13%). The reaction enthalpies moved by a mean of 0.1 kJ/mol (0.04%). That leaves out 1 whose repeat hadn't ended.", "doubts": ["Some of these results are doubtful; see the notes after them."], "products_less_reactants": {"enthalpy_at_298_K_kJ_per_mol": {"ωB97M-V": 88.7, "PBE0-D3(BJ)": 92.4, "r²SCAN-D4": 111.1, "ωB97M(2)": 177.3, "CCSD(T)": 130.2}, "agreement": "The 5 values agree on its sign. They span 89 kJ/mol, or 100% of ωB97M-V's.", "its_parts_kJ_per_mol": {"ωB97M-V electronic energy": 102.3, "spin–orbit shift": 0.0, "PBE0-D3(BJ) zero-point energy": -18.9, "heating to 298 K": 5.3}, "PBE0-D3(BJ)_entropy_at_298_K_J_per_mol_K": 172, "ωB97M-V_Gibbs_energy_at_1_bar_kJ_per_mol": {"298 K": 37, "500 K": 2, "700 K": -32}, "D3(BJ)_dispersion's_part_of_PBE0's_value_kJ_per_mol": 11.5}, "the_broken_bond_in_PBE0-D3(BJ)": {"ligand": "NH3", "distances_Å": {"Fe–N": 2.068}, "bond_order": 0.33, "relaxed_force_constant_N_per_m": 137, "ligand's_intrinsic_charge_e": 0.24, "ligand's_Bader_charge_e": 0.17, "electronic_energy_to_part_the_unrelaxed_fragments_kJ_per_mol": 184, "their_relaxation_afterwards_kJ_per_mol": {"the rest": -78, "the ligand": 0}}, "ceilings_on_the_rate": {"method": "A rough ceiling, as no path was searched: the equilibrium constant, times the rate at which the two products would rejoin if every collision of hard spheres 5 Å across did so, and at most kT/h. A barrier to rejoining, a change of spin or the need to line up makes the real rate lower, perhaps by powers of ten. It's the forward rate alone, in the high-pressure limit, so a small molecule at a reactor's pressure can be far slower, and a surface far faster. The rates aren't checked against measurements, and an error of 10 kJ/mol changes one 8-fold at 300 °C. The methods share their entropies, whose error can be tenfold too, and isn't in the spread.", "200 °C": {"log10_of_the_rate_per_s": {"ωB97M-V": 9.2, "PBE0-D3(BJ)": 8.8, "r²SCAN-D4": 6.8, "ωB97M(2)": -0.6, "CCSD(T)": 4.6}, "spread_across_methods_in_powers_of_ten": 9.8, "in_ωB97M-V": {"set_by": "the products' parting", "ΔH_kJ_per_mol": 89, "log10_of_the_prefactor_of_exp(−ΔH/RT)_per_s": 19.0}}, "300 °C": {"log10_of_the_rate_per_s": {"ωB97M-V": 10.9, "PBE0-D3(BJ)": 10.6, "r²SCAN-D4": 8.9, "ωB97M(2)": 2.8, "CCSD(T)": 7.1}, "spread_across_methods_in_powers_of_ten": 8.1, "in_ωB97M-V": {"set_by": "the products' parting", "ΔH_kJ_per_mol": 88, "log10_of_the_prefactor_of_exp(−ΔH/RT)_per_s": 18.9}}, "400 °C": {"log10_of_the_rate_per_s": {"ωB97M-V": 12.0, "PBE0-D3(BJ)": 11.8, "r²SCAN-D4": 10.3, "ωB97M(2)": 5.2, "CCSD(T)": 8.8}, "spread_across_methods_in_powers_of_ten": 6.9, "in_ωB97M-V": {"set_by": "the products' parting", "ΔH_kJ_per_mol": 87, "log10_of_the_prefactor_of_exp(−ΔH/RT)_per_s": 18.8}}}, "species": [{"species": "Fe(CO)4(NH3)", "name": "amminetetracarbonyliron", "formula": "C4H3FeNO4", "spin": "singlet", "spins_tried": ["singlet", "triplet"], "starts_relaxed": {"by the learned potential": 22, "by DFT, until clearly higher": 3}, "in_PBE0-D3(BJ)": {"bonds_to_the_centre": [{"ligand": "CO", "count": 3, "distances_Å": {"Fe–C": 1.786}, "bond_order": 0.82, "relaxed_force_constant_N_per_m": 279, "ligand's_intrinsic_charge_e": -0.23}, {"ligand": "CO", "count": 1, "distances_Å": {"Fe–C": 1.755}, "bond_order": 0.92, "relaxed_force_constant_N_per_m": 333, "ligand's_intrinsic_charge_e": -0.1}, {"ligand": "NH3", "count": 1, "distances_Å": {"Fe–N": 2.068}, "bond_order": 0.33, "relaxed_force_constant_N_per_m": 137, "ligand's_intrinsic_charge_e": 0.24}], "angles_degrees": {"C–Fe–C": [90, 120], "C–Fe–N": [90, 180]}, "centre's_charge_e": {"intrinsic": 0.54, "Bader": 0.77}, "dipole_moment_D": 5.16, "highest_filled_level_eV": -6.35, "orbital_gap_eV": 4.77, "zero_point_energy_kJ_per_mol": 194.9, "entropy_at_298_K_J_per_mol_K": 433, "strongest_harmonic_infrared_bands_[cm⁻¹,km/mol]": [[646, 126], [1247, 115], [2055, 2949], [2085, 558], [2157, 221]], "atoms_Å": "Fe 0.000 0.000 0.000; C 0.128 1.649 -0.672; O 0.203 2.702 -1.117; C 1.284 -1.198 -0.325; O 2.100 -1.970 -0.546; C -1.405 -0.447 1.008; O -2.315 -0.739 1.639; C -0.861 -0.523 -1.438; O -1.420 -0.862 -2.372; N 1.014 0.617 1.693; H 1.937 0.964 1.464; H 0.520 1.361 2.169; H 1.130 -0.141 2.353"}}, {"species": "Fe(CO)4", "name": "tetracarbonyliron", "formula": "C4FeO4", "spin": "triplet", "⟨S²⟩_in_ωB97M-V": 2.028, "spins_tried": ["singlet", "triplet"], "electronic_energies_of_other_low_spins_over_this_one_kJ_per_mol": {"singlet": {"ωB97M-V": 43.4, "PBE0-D3(BJ)": 39.7, "r²SCAN-D4": 29.1, "ωB97M(2)": -34.8}}, "starts_relaxed": {"by the learned potential": 34, "by DFT, until clearly higher": 4}, "in_PBE0-D3(BJ)": {"bonds_to_the_centre": [{"ligand": "CO", "count": 2, "distances_Å": {"Fe–C": 1.818}, "bond_order": 0.77, "relaxed_force_constant_N_per_m": 229, "ligand's_intrinsic_charge_e": -0.17}, {"ligand": "CO", "count": 2, "distances_Å": {"Fe–C": 1.844}, "bond_order": 0.74, "relaxed_force_constant_N_per_m": 212, "ligand's_intrinsic_charge_e": -0.13}], "angles_degrees": {"C–Fe–C": [97, 99, 151]}, "centre's_charge_e": {"intrinsic": 0.59, "Bader": 0.76}, "centre's_intrinsic_spin_population": 1.63, "dipole_moment_D": 1.11, "highest_filled_level_eV": -6.86, "orbital_gap_eV": 3.75, "zero_point_energy_kJ_per_mol": 85.5, "entropy_at_298_K_J_per_mol_K": 413, "strongest_harmonic_infrared_bands_[cm⁻¹,km/mol]": [[439, 44], [526, 64], [559, 83], [2094, 1078], [2106, 2734]], "atoms_Å": "Fe 0.000 0.000 0.000; C 0.174 -1.719 -0.566; O 0.274 -2.796 -0.920; C -1.809 0.006 0.181; O -2.941 0.002 0.293; C 0.143 0.866 -1.621; O 0.186 1.359 -2.643; C 0.480 -0.215 1.768; O 0.734 -0.396 2.859"}}, {"species": "NH3", "name": "ammonia", "formula": "H3N", "smiles": "N", "spin": "singlet"}], "notes_on_the_results": {"doubts": ["ωB97M-V's reaction energy is 41 kJ/mol below CCSD(T)'s 144 (both electronic), so the main value is unsure.", "The reaction energy by ωB97M(2) lies 66 kJ/mol outside the range of ωB97M-V, PBE0-D3(BJ) and r²SCAN-D4. Either side may be wrong, as where one determinant describes a species badly.", "The methods disagree on the spin of Fe(CO)4: the singlet is lower in ωB97M(2). Every value is for the triplet.", "The DFT code warned of Fe(CO)4(NH3) in CCSD(T) (failed full ci check), so that method's value is less sure.", "CCSD(T) is unsure for Fe(CO)4, whose T1 diagnostic is 0.046."]}, "run_times": ["search over shapes, conformers and spins, with the learned potential OrbMol-v2, 3 runs (4 to 13 atoms): 11 to 100 s each on 4 vCPUs (AMD EPYC).", "PBE0-D3(BJ) relaxations and vibrations, in the DFT code (13 atoms): 641 s on 8 vCPUs (AMD EPYC).", "single points in four functionals, with PBE0's charges and bond orders, in the DFT code (13 atoms): 367 s on 8 vCPUs (AMD EPYC).", "PBE0-D3(BJ) relaxations and vibrations, in the DFT code, 2 runs (4 to 9 atoms): 7 to 2,330 s each on 4 vCPUs (AMD EPYC).", "single points in four functionals, with PBE0's charges and bond orders, in the DFT code, 3 runs (4 to 9 atoms): 15 to 347 s each on 4 vCPUs (AMD EPYC).", "CCSD(T) in a triple-zeta basis, and MP2 in a quadruple-zeta one, in the DFT code, 2 runs (9 to 13 atoms): 582 to 1,869 s each on 16 vCPUs (AMD EPYC).", "CCSD(T) in a triple-zeta basis, and MP2 in a quadruple-zeta one, in the DFT code (4 atoms): 3 s on 4 vCPUs (AMD EPYC).", "PBE0-D3(BJ) single points of the two unrelaxed fragments, in the DFT code (9 atoms): 33 s on 4 vCPUs (AMD EPYC)."]}